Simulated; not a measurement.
{"material": "amorphous SiO₂/largely crystalline HfO₂ with an oxide layer of 75% Tc and 25% Be", "family": "dipole layers between amorphous silica and largely crystalline hafnia", "design": {"dopant": "Be", "codopant": "Tc", "share": 75}, "added_cations_1e14_per_cm2": {"Be": 1.81, "Tc": 5.44}, "method": "Learned potentials made this structure. NEP89 quenched the two films, and PET-MAD relaxed them, and then, with every mass set to 25 u, melted the middle of the stack at 5000 K, held it at 3200 K for 4.5 ps, cooled it to 1400 K in 9 ps and then to 100 K, and relaxed it. r²SCAN at 500 eV (PAW, Γ point, dipole correction) then relaxed it for up to 12 steps, towards 0.12 eV/Å. Atoms tagged 0 stayed where the potentials put them, and those tagged 2 moved as one body. The undoped stacks' and crystalline oxides' values were calculated beforehand in the DFT code, with the same PAW files. A threshold shift is the vacuum step of a blank, which is the same stack with a layer of HfO₂, less this stack's. In trials with Tc alone, no chain of bonds joined the silica to the hafnia in 8 of 11 cells. The shift of such a cell is that of two separate faces with the oxide between them, and not of a bonded gate stack.", "check_against_measurements": "This method missed its check: for six elements, differences between mean shifts were 0.32 V off, where 0.25 was allowed and predicting no change gives 0.44. That supports a large change's direction, and not its size. The other quantities are unchecked. No measured shift was compared for Be. No measured shift was compared for Tc.", "limits": "There is no silicon channel, gate metal or fixed charge, and the layer was put at the interface by hand. The potentials have no explicit long-range electrostatics. PET-MAD's energies favour large dipoles more than r²SCAN's do, so it probably exaggerates differences between layers. The slab's free faces can set its gap. The melt's height is fixed by an assumed volume for each oxide, which the added thickness mostly repeats.", "note": "This is one small glass. Its step scatters from glass to glass by 0.6 to 1.2 V, depending on the layer, so only the mean of many is a prediction. A state's shares are as the DFT code divides it among the atoms, and another division would give other shares.", "zero_of_the_shifts": "The blank only adds HfO₂ to HfO₂, which should shift nothing, yet its vacuum step lies 0.26 ± 0.05 V from that of the stack with no layer, for an unknown cause. So the zero of these shifts is unsure by about that much, and those from the blank were mostly more negative than the measured ones.", "r2SCAN": {"vacuum_step_hafnia_less_silica_eV": -0.584, "slab_gap_eV": 0.953, "highest_filled_state_shares": {"Si": 0.0, "O": 0.95, "Hf": 0.04, "Tc": 0.01, "Be": 0.0}, "lowest_empty_state_shares": {"Si": 0.01, "O": 0.49, "Hf": 0.01, "Tc": 0.49, "Be": 0.0}, "threshold_shift_V": 0.187, "largest_force_left_eV_per_angstrom": 0.331, "dopants": {"Be": {"effective_coordination_number": 3.38, "oxygen_bond_angstrom": 1.604, "share_of_its_oxygens_on_Si": 0.0, "share_of_its_oxygens_on_Hf": 1.0}, "Tc": {"effective_coordination_number": 4.08, "oxygen_bond_angstrom": 1.745, "share_of_its_oxygens_on_Si": 0.07, "share_of_its_oxygens_on_Hf": 0.63}}, "Si_O_Si_bridges": 46, "oxygens_on_one_Si": 4, "O_O_bonds": 0}, "structure_from_the_learned_potentials": {"cell_angstrom": [10.5, 10.5, 32.0], "elements": "Si O O Si Si Si Si O O Si Si O Si O O O O O O Si O O Si O O O O Si O Si O Si O O O O O O Si O O O Si O Si O Si Si O Si O Si Si O O Si O O O O O O O Si O Si O O O O O O O O O O Hf O O O O O O Hf Hf O Hf Hf Hf Hf O Hf O O Hf Hf Hf O O O O O O Hf Hf O O O O O O O Hf O O Hf O O O O O Hf O Hf O O O O O O O Hf O Hf O Hf Hf O O O Hf O Hf Hf O Tc O Be O O O O O O O Tc O O O O O O O Tc Tc O Tc O O Tc O O O Be O", "tags": "1110011111001010100011011001101010001010101110000111001010011011011101011112112112111111121112112111212211211121221112212111221212211211211122111111111111111111111111111111111", "positions_angstrom": [[0.284, 0.994, 13.002], [4.302, 4.415, 10.764], [3.247, 8.097, 11.398], [3.596, 3.694, 6.575], [5.059, 10.08, 8.395], [7.292, 5.428, 13.164], [2.033, 5.721, 13.832], [10.228, 10.124, 12.313], [9.718, 2.132, 12.495], [1.824, 7.362, 11.41], [6.963, 6.134, 8.162], [6.933, 4.547, 8.453], [9.959, 9.37, 10.918], [4.485, 0.013, 5.185], [5.888, 4.624, 12.931], [4.47, 0.942, 7.699], [1.75, 1.363, 12.341], [0.477, 1.61, 7.842], [4.698, 9.013, 7.247], [1.615, 8.083, 7.034], [9.191, 3.239, 15.578], [10.197, 5.816, 9.293], [4.222, 6.594, 6.528], [0.123, 4.268, 11.364], [8.198, 3.503, 10.646], [10.227, 4.294, 7.184], [6.672, 10.283, 8.562], [4.392, 9.223, 11.239], [4.096, 2.634, 12.694], [5.058, 1.201, 6.182], [8.539, 4.41, 13.004], [3.952, 9.093, 5.784], [10.037, 10.424, 9.679], [4.401, 7.62, 5.247], [2.312, 8.982, 5.825], [0.42, 6.954, 6.962], [1.454, 6.929, 12.948], [8.428, 6.353, 7.46], [4.306, 3.209, 9.647], [5.656, 6.439, 7.27], [0.642, 8.256, 10.786], [4.059, 3.789, 8.123], [3.28, 1.505, 11.841], [3.349, 2.028, 10.274], [7.251, 3.249, 9.373], [4.502, 2.638, 5.731], [7.608, 0.792, 7.663], [0.862, 3.185, 7.659], [8.03, 2.126, 8.534], [7.17, 7.744, 10.95], [6.626, 8.521, 15.55], [0.811, 4.937, 10.082], [9.959, 5.845, 7.701], [2.048, 3.235, 6.559], [8.502, 8.663, 10.893], [10.395, 0.1, 8.096], [6.88, 7.068, 9.494], [1.39, 3.783, 9.086], [3.802, 5.15, 5.927], [4.277, 9.694, 9.7], [4.039, 0.075, 12.066], [8.996, 0.065, 7.234], [3.317, 5.081, 13.147], [4.439, 4.193, 12.382], [0.916, 9.347, 7.835], [9.266, 3.537, 11.874], [5.818, 2.607, 9.75], [5.888, 8.635, 11.43], [6.688, 1.162, 6.347], [1.94, 5.983, 10.557], [2.917, 7.122, 7.443], [7.403, 6.571, 12.026], [4.657, 9.405, 18.73], [1.551, 3.645, 22.175], [9.882, 2.565, 21.38], [6.797, 0.357, 26.815], [0.649, 4.302, 20.456], [1.17, 6.369, 20.262], [8.727, 6.133, 25.175], [2.839, 4.205, 19.69], [9.244, 4.893, 19.635], [9.991, 4.093, 24.434], [2.148, 0.726, 17.513], [8.615, 6.323, 20.959], [0.607, 0.025, 16.49], [7.844, 0.518, 20.224], [2.178, 0.044, 21.202], [6.309, 1.626, 19.076], [0.153, 2.468, 23.24], [5.325, 5.933, 25.685], [8.957, 7.409, 22.894], [5.617, 2.447, 23.989], [0.342, 0.85, 14.593], [3.637, 9.524, 25.643], [0.495, 8.404, 19.38], [10.327, 6.02, 23.876], [7.664, 7.711, 24.469], [0.325, 10.34, 20.101], [6.81, 7.795, 18.002], [2.487, 6.73, 17.985], [6.709, 4.934, 26.659], [3.698, 7.681, 23.257], [0.429, 7.634, 24.939], [5.557, 9.976, 25.625], [5.48, 7.198, 22.264], [4.311, 7.143, 20.466], [7.471, 2.8, 24.725], [6.216, 6.245, 23.876], [7.567, 5.04, 17.511], [8.681, 10.165, 22.397], [2.049, 2.596, 24.56], [1.021, 8.294, 22.439], [2.801, 0.668, 24.388], [6.123, 8.004, 25.795], [2.146, 9.414, 15.208], [2.424, 7.219, 21.566], [4.296, 8.316, 13.867], [6.442, 0.389, 24.008], [4.683, 4.22, 24.662], [3.492, 10.456, 22.703], [3.57, 6.664, 26.187], [2.946, 4.134, 23.537], [4.971, 6.093, 18.393], [9.656, 1.477, 19.533], [8.606, 9.39, 25.086], [9.95, 0.925, 24.53], [1.024, 0.689, 22.697], [8.962, 2.52, 26.764], [5.543, 0.588, 20.945], [1.898, 5.759, 24.153], [4.517, 1.41, 25.211], [2.763, 2.352, 18.388], [4.245, 2.618, 22.574], [8.239, 1.049, 25.646], [6.604, 5.867, 21.085], [10.318, 9.423, 23.784], [8.363, 4.176, 25.86], [10.484, 5.269, 16.814], [2.393, 8.765, 20.266], [10.023, 5.314, 21.997], [2.52, 7.792, 24.943], [1.516, 9.723, 24.691], [6.741, 6.346, 16.434], [4.604, 4.898, 20.183], [7.172, 1.981, 22.343], [3.427, 5.932, 16.839], [0.584, 8.781, 17.523], [8.277, 4.237, 18.588], [4.163, 7.983, 16.639], [6.541, 8.728, 22.924], [4.706, 2.063, 18.02], [4.958, 5.706, 15.843], [0.852, 4.603, 14.126], [9.82, 0.936, 17.658], [9.068, 9.533, 16.005], [0.166, 3.996, 15.733], [6.396, 8.437, 20.485], [3.178, 4.268, 17.163], [7.457, 6.023, 14.643], [3.81, 5.395, 22.003], [0.726, 2.775, 19.134], [7.327, 0.615, 14.701], [5.431, 3.075, 20.325], [3.835, 9.089, 15.295], [7.434, 10.014, 15.95], [1.276, 2.9, 16.426], [7.11, 0.284, 21.993], [3.131, 1.515, 20.272], [2.375, 6.248, 15.345], [5.452, 8.0, 19.102], [7.962, 2.717, 18.856], [4.679, 0.036, 15.491], [9.185, 7.821, 19.883], [4.443, 1.994, 21.126], [6.908, 0.249, 17.466]]}, "structure_after_r2SCAN": {"cell_angstrom": [10.5, 10.5, 32.0], "elements": "Si O O Si Si Si Si O O Si Si O Si O O O O O O Si O O Si O O O O Si O Si O Si O O O O O O Si O O O Si O Si O Si Si O Si O Si Si O O Si O O O O O O O Si O Si O O O O O O O O O O Hf O O O O O O Hf Hf O Hf Hf Hf Hf O Hf O O Hf Hf Hf O O O O O O Hf Hf O O O O O O O Hf O O Hf O O O O O Hf O Hf O O O O O O O Hf O Hf O Hf Hf O O O Hf O Hf Hf O Tc O Be O O O O O O O Tc O O O O O O O Tc Tc O Tc O O Tc O O O Be O", "tags": "1110011111001010100011011001101010001010101110000111001010011011011101011112112112111111121112112111212211211121221112212111221212211211211122111111111111111111111111111111111", "positions_angstrom": [[0.268, 1.034, 12.962], [4.257, 4.426, 10.739], [3.261, 8.098, 11.4], [3.596, 3.694, 6.575], [5.059, 10.08, 8.395], [7.191, 5.461, 13.162], [1.991, 5.759, 13.757], [10.136, 10.188, 12.298], [9.702, 2.226, 12.591], [1.82, 7.402, 11.362], [6.963, 6.134, 8.162], [6.933, 4.547, 8.453], [9.933, 9.4, 10.91], [4.485, 0.013, 5.185], [5.845, 4.577, 12.896], [4.47, 0.942, 7.699], [1.682, 1.375, 12.199], [0.477, 1.61, 7.842], [4.698, 9.013, 7.247], [1.615, 8.083, 7.034], [9.005, 3.383, 15.494], [10.182, 5.813, 9.294], [4.222, 6.594, 6.528], [0.118, 4.302, 11.374], [8.199, 3.516, 10.658], [10.227, 4.294, 7.184], [6.672, 10.283, 8.562], [4.378, 9.253, 11.215], [3.994, 2.65, 12.664], [5.058, 1.201, 6.182], [8.51, 4.527, 12.998], [3.952, 9.093, 5.784], [10.013, 10.445, 9.672], [4.401, 7.62, 5.247], [2.312, 8.982, 5.825], [0.42, 6.954, 6.962], [1.425, 6.979, 12.9], [8.428, 6.353, 7.46], [4.31, 3.217, 9.628], [5.656, 6.439, 7.27], [0.658, 8.334, 10.772], [4.059, 3.789, 8.123], [3.225, 1.525, 11.763], [3.336, 2.039, 10.21], [7.256, 3.253, 9.377], [4.502, 2.638, 5.731], [7.608, 0.792, 7.663], [0.862, 3.185, 7.659], [8.03, 2.126, 8.534], [7.147, 7.768, 10.932], [6.846, 8.742, 15.546], [0.805, 4.944, 10.074], [9.959, 5.845, 7.701], [2.048, 3.235, 6.559], [8.512, 8.633, 10.888], [10.395, 0.1, 8.096], [6.873, 7.066, 9.491], [1.39, 3.783, 9.086], [3.802, 5.15, 5.927], [4.234, 9.692, 9.671], [4.003, 0.12, 12.005], [8.996, 0.065, 7.234], [3.29, 5.109, 13.123], [4.388, 4.191, 12.347], [0.916, 9.347, 7.835], [9.244, 3.603, 11.898], [5.822, 2.627, 9.775], [5.894, 8.712, 11.365], [6.688, 1.162, 6.347], [1.927, 6.014, 10.528], [2.917, 7.122, 7.443], [7.283, 6.618, 12.045], [4.648, 9.373, 18.426], [1.783, 4.083, 22.192], [10.113, 2.974, 21.403], [7.033, 0.795, 26.833], [0.868, 4.675, 20.458], [1.383, 6.76, 20.235], [8.963, 6.572, 25.193], [3.07, 4.556, 19.744], [9.439, 5.276, 19.65], [10.227, 4.531, 24.451], [2.355, 1.054, 17.541], [8.856, 6.707, 20.975], [0.786, 0.335, 16.536], [8.055, 0.846, 20.276], [2.419, 0.365, 21.292], [6.528, 1.992, 19.074], [0.393, 2.9, 23.271], [5.561, 6.372, 25.702], [9.194, 7.862, 22.925], [5.844, 2.905, 24.022], [0.484, 0.856, 14.536], [3.874, 9.963, 25.661], [0.709, 8.789, 19.439], [10.563, 6.453, 23.9], [7.9, 8.15, 24.486], [0.572, 10.728, 20.169], [7.023, 8.056, 17.968], [2.761, 6.999, 17.873], [6.946, 5.373, 26.676], [3.917, 8.102, 23.248], [0.666, 8.072, 24.957], [5.793, 10.414, 25.642], [5.687, 7.679, 22.241], [4.48, 7.446, 20.487], [7.707, 3.238, 24.743], [6.425, 6.754, 23.867], [7.722, 5.369, 17.521], [8.928, 10.673, 22.444], [2.285, 3.035, 24.577], [1.27, 8.754, 22.432], [3.038, 1.106, 24.405], [6.359, 8.442, 25.813], [2.43, 9.428, 15.422], [2.629, 7.563, 21.579], [4.458, 8.712, 13.699], [6.679, 0.827, 24.025], [4.919, 4.658, 24.679], [3.76, 10.83, 22.758], [3.807, 7.103, 26.204], [3.171, 4.565, 23.57], [5.242, 6.366, 18.48], [9.89, 1.825, 19.58], [8.842, 9.829, 25.104], [10.186, 1.363, 24.548], [1.303, 1.142, 22.744], [9.198, 2.959, 26.782], [5.768, 0.945, 20.96], [2.134, 6.198, 24.17], [4.754, 1.849, 25.229], [2.991, 2.604, 18.504], [4.462, 3.003, 22.613], [8.475, 1.487, 25.663], [6.84, 6.341, 21.112], [10.56, 9.86, 23.807], [8.6, 4.614, 25.878], [10.496, 5.253, 16.815], [2.639, 9.12, 20.298], [10.286, 5.746, 22.016], [2.757, 8.23, 24.96], [1.752, 10.162, 24.709], [6.644, 6.505, 16.476], [4.816, 5.228, 20.265], [7.331, 2.362, 22.371], [3.394, 5.96, 16.71], [0.797, 9.108, 17.576], [8.476, 4.606, 18.607], [4.6, 7.724, 16.268], [6.786, 9.261, 22.841], [4.927, 2.48, 18.042], [4.973, 5.318, 16.138], [0.801, 4.688, 14.11], [10.003, 1.208, 17.729], [9.222, 9.875, 16.07], [0.032, 4.026, 15.662], [6.425, 8.907, 20.41], [2.806, 4.422, 17.192], [7.201, 6.074, 14.645], [4.053, 5.77, 22.068], [0.944, 3.126, 19.139], [7.416, 0.854, 14.72], [5.685, 3.42, 20.376], [4.109, 9.164, 15.282], [7.574, 10.272, 15.98], [1.08, 2.821, 16.223], [7.309, 0.658, 22.03], [3.384, 1.835, 20.355], [2.403, 6.358, 15.249], [5.657, 8.193, 19.046], [8.184, 3.072, 18.87], [4.88, 0.107, 15.688], [9.393, 8.23, 19.937], [4.701, 2.349, 21.18], [7.068, 0.525, 17.507]]}, "run_times": ["melt and quench of 2 cells with the learned potential PET-MAD, 64 runs (175 atoms): 2,237 to 7,540 s each on 4 vCPUs (AMD EPYC, Intel Xeon).", "r²SCAN relaxation, 126 runs (175 atoms): 213 to 1,659 s each on 16 vCPUs (AMD EPYC, Intel Xeon).", "HSE06 single point, 3 runs (175 atoms): 982 to 1,616 s each on 16 vCPUs (AMD EPYC, Intel Xeon)."]}